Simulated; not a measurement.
{"formula": "Ag5Au12Al2", "space_group": "Immm", "property": "orbital make-up of the electronic states", "method": {"name": "r²SCAN, with Löwdin's projections of the states", "program": "our DFT code", "known_error": "In our tests on 61 crystals, our DFT code and VASP agreed within 0.05 eV on a centre and 1 point on a share nine times in ten, but another choice of orbitals often changes a share by 10 to 60% of itself, and typically moves a centre by 0.1 eV, or by 0.3 for an early metal's d and 0.7 for a metal's p."}, "notes": ["Our DFT code projects the states on free atoms' orbitals, made orthogonal by Löwdin's method, and our own script averages over energy, so counts and shares are approximate.", "A shell's centre is the mean energy of the middle 80% of its filled states, over all its element's atoms, and its marks are the means around their 10% and 90% points. Its count includes its share of the bonds, so a formally empty shell has one too.", "Energies are from the Fermi level, and states are counted down to −12 eV, or −17 for Al 3p. A shell may have gaps between its marks, so its centre is a mean and needn't be a level. Weight in a distant band can pull a mark far out, and the centre too.", "Densities of states are of both spins, and are converged to about 5%, except beside narrow peaks and in dips. Those at the Fermi level are averaged over about 0.1 eV, so beside a steep edge they take in its tail.", "These states are calculated without spin–orbit coupling, which would split Au 5d."], "caution": "Some of these results are doubtful; see the notes after them.", "structure": {"cell": {"a": 4.218, "b": 8.388, "c": 18.737}, "sites": [["Ag", "2a", 0, 0, 0], ["Ag", "4i", 0, 0, 0.1953], ["Ag", "4j", 0.5, 0, 0.2998], ["Au", "4i", 0, 0, 0.4171], ["Au", "4j", 0.5, 0, 0.095], ["Au", "8l", 0, 0.2444, 0.303], ["Au", "8l", 0, 0.2696, 0.0875], ["Al", "4h", 0, 0.253, 0.5]], "relaxed_in": "r²SCAN", "starting_structure": "a calculated one from the Alexandria database"}, "values": {"filled_shells": {"Ag 4d": {"electrons_per_atom": 9.9, "centre_eV": -4.68, "lower_mark_eV": -6.4, "upper_mark_eV": -3.0}, "Au 5d": {"electrons_per_atom": 9.7, "centre_eV": -4.57, "lower_mark_eV": -6.4, "upper_mark_eV": -2.8}, "Al 3p": {"electrons_per_atom": 2.5, "centre_eV": -4.38, "lower_mark_eV": -7.6, "upper_mark_eV": -0.7}}, "states_at_the_fermi_level_per_eV_per_atom": 0.27, "mean_states_per_eV_per_atom_in_ranges_from_the_fermi_level": {"−1.5 to 0 eV": 0.28, "−0.3 to 0 eV": 0.26, "0 to 0.3 eV": 0.28, "0 to 1.5 eV": 0.26}, "shares_at_the_fermi_level_percent": {"Au 5d": 18, "Al 3p": 14, "Ag 4d": 5, "the rest": 63}, "states_at_the_fermi_level_per_eV_per_atom_of_its_element": {"Ag 4d": 0.048, "Au 5d": 0.078, "Al 3p": 0.37}}, "ground_state": {"method": "r²SCAN", "program": "our DFT code", "energy_above_hull_meV_per_atom": 16, "magnetic_order": "none"}, "notes_on_the_results": {"notes": ["Within 1.5 eV of the Fermi level the density of states, per eV and atom and averaged over about 0.1 eV, is highest (0.29) at −0.65 eV. Within 1.5 eV of the Fermi level it is lowest (0.23) at +1.35 eV.", "The rest of the states lies in shells that aren't named, such as most elements' outer s, or in no orbital, as between the atoms. At the Fermi level it is so large that the named shells are a poor description. Most metals' empty p shells aren't projected on, so their neighbours' counts and shares take in part of that weight."]}, "run_times": {"this_property": ["Our DFT code, r²SCAN single point with density of states (19 atoms, 9×9×9 k-mesh, 16×16×16 k-mesh for the density of states): 14 min on 16 vCPUs (Intel Xeon)."]}}